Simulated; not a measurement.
{"formula": "C9H6N6", "space_group": "P-1", "property": "orbital make-up of the electronic states", "method": {"name": "r²SCAN+rVV10, with Löwdin's projections of the states", "program": "our DFT code", "known_error": "In our tests on 61 crystals, our DFT code and VASP agreed within 0.05 eV on a centre and 1 point on a share nine times in ten, but another choice of orbitals often changes a share by 10 to 60% of itself, and typically moves a centre by 0.1 eV, or by 0.3 for an early metal's d and 0.7 for a metal's p."}, "notes": ["Our DFT code projects the states on free atoms' orbitals, made orthogonal by Löwdin's method, and our own script averages over energy, so counts and shares are approximate.", "A shell's centre is the mean energy of the middle 80% of its filled states, over all its element's atoms, and its marks are the means around their 10% and 90% points. Its count includes its share of the bonds, so a formally empty shell has one too.", "Energies are from the valence-band top, and states are counted down to −12 eV. A shell may have gaps between its marks, so its centre is a mean and needn't be a level. Weight in a distant band can pull a mark far out, and the centre too.", "The shares of the highest filled and the lowest empty state are means over any states that are degenerate with them. Those within 0.3 eV can differ, since a flatter band nearby can outweigh that state.", "The rest of the states lies in shells that aren't named, such as most elements' outer s, or in no orbital, as between the atoms.", "The remaining notes are on the crystal's structure and ground state.", "In a crystal of molecules, the gap in r²SCAN+rVV10 was typically 35 to 45% narrower than by G₀W₀ in our tests."], "caution": "Some of these results are doubtful; see the notes after them.", "values": {"filled_shells": {"C 2p": {"electrons_per_atom": 2.5, "centre_eV": -5.5, "lower_mark_eV": -10.4, "upper_mark_eV": -0.6}, "H 1s": {"electrons_per_atom": 0.7, "centre_eV": -6.83, "lower_mark_eV": -10.8, "upper_mark_eV": -5.2}, "N 2p": {"electrons_per_atom": 3.4, "centre_eV": -5.27, "lower_mark_eV": -10.9, "upper_mark_eV": -1.6}}, "shares_within_0.3_eV_of_the_valence_band_top_percent": {"C 2p": 77, "N 2p": 22, "the rest": 1}, "shares_within_0.3_eV_of_the_conduction_band_bottom_percent": {"C 2p": 66, "N 2p": 29, "the rest": 5}, "shares_of_the_highest_filled_state_percent": {"C 2p": 76, "N 2p": 23, "the rest": 1}, "shares_of_the_lowest_empty_state_percent": {"C 2p": 66, "N 2p": 30, "the rest": 4}}, "structure": {"cell": {"a": 6.991, "b": 8.226, "c": 8.738, "alpha": 100.91, "beta": 112.72, "gamma": 109.93}, "sites": [["C", "2i", 0.0371, 0.321, 0.4606], ["C", "2i", 0.1273, 0.8218, 0.699], ["C", "2i", 0.145, 0.8932, 0.4725], ["C", "2i", 0.1781, 0.9773, 0.2183], ["C", "2i", 0.3242, 0.5949, 0.0382], ["C", "2i", 0.3276, 0.1391, 0.2223], ["C", "2i", 0.3311, 0.579, 0.1929], ["C", "2i", 0.4129, 0.1854, 0.4928], ["C", "2i", 0.4174, 0.1417, 0.7591], ["H", "2i", 0.0431, 0.846, 0.1134], ["H", "2i", 0.1667, 0.4553, 0.4851], ["H", "2i", 0.1798, 0.8382, 0.8364], ["H", "2i", 0.2176, 0.49, 0.9046], ["H", "2i", 0.2423, 0.4671, 0.2253], ["H", "2i", 0.3467, 0.1693, 0.1123], ["N", "2i", 0.0249, 0.2756, 0.6025], ["N", "2i", 0.235, 0.0069, 0.3952], ["N", "2i", 0.2446, 0.9625, 0.6552], ["N", "2i", 0.474, 0.2689, 0.3944], ["N", "2i", 0.4825, 0.7706, 0.0693], ["N", "2i", 0.5002, 0.249, 0.6746]], "relaxed_in": "r²SCAN+rVV10", "starting_structure": "a measured one from the Crystallography Open Database"}, "ground_state": {"method": "r²SCAN+rVV10", "program": "our DFT code", "energy_above_hull_meV_per_atom": 249, "magnetic_order": "none"}, "notes_on_the_results": {"notes": ["What a shell has below the lowest energy that is counted, as in the 2s bands of N, O and F, is left out, so its count can be short. That limit may run through a band here, so the marks and centres of C 2p, H 1s and N 2p may depend on it."]}, "run_times": {"this_property": ["Our DFT code, r²SCAN+rVV10 single point with density of states (42 atoms, 80 k-points, 640-point k-mesh for the density of states): 1.9 min on 16 vCPUs (AMD EPYC)."]}}